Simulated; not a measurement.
{"formula": "FeZrF6", "space_group": "P-1", "property": "electronic permittivity and Born charges", "method": {"name": "HSE06 perturbation theory, with the ions held, on the structure from r²SCAN+U (U = 2.5 eV on Fe), in its magnetic order", "program": "dft", "known_error": "In our tests of HSE06 on 15 magnetic insulators, beside four in which it gave no value or didn't finish, the electronic permittivity was typically 6% from the measured one, and no crystal's mean error was much over 10%, except in two compounds of Eu, whose values were 20 and 51% too high."}, "notes": ["The indices and the reflectance, at normal incidence, hold well below the gap and above the vibrations, and the polarisability is by Clausius and Mossotti's relation. A single permittivity is a mean over directions, and the single index and the reflectance follow from the mean electronic permittivity. The principal indices are listed lowest first, and the birefringence is their spread.", "Tensors have x along a and y in the plane of a and b, and a Born tensor is that of the atom at its site's listed position, with a row for each direction of the field. An element's sites are numbered in the structure's order.", "The structure's stability wasn't tested in HSE06.", "The remaining notes are on the crystal's structure and ground state.", "In our tests on five chlorides and bromides, the gap in r²SCAN with a U was up to 1.5 eV too narrow. We have tested no fluoride, whose gap may be several eV too narrow.", "r²SCAN+U can choose the wrong magnetic order, or give one to a crystal that really has none.", "With a U, an order of the d orbitals can distort a crystal far more than it really does."], "structure": {"cell": {"a": 5.452, "b": 5.506, "c": 5.688, "alpha": 90.55, "beta": 118.15, "gamma": 119.57}, "sites": [["Fe", "1a", 0, 0, 0], ["Zr", "1g", 0, 0.5, 0.5], ["F", "2i", 0.0839, 0.8356, 0.7477], ["F", "2i", 0.0937, 0.7473, 0.2574], ["F", "2i", 0.4908, 0.6544, 0.745]], "relaxed_in": "r²SCAN+U (U = 2.5 eV on Fe)", "starting_structure": "a calculated one from the Materials Project"}, "values": {"electronic_permittivity": 2.14, "refractive_index": 1.46, "principal_refractive_indices": [1.453, 1.462, 1.469], "birefringence": 0.016, "reflectance_below_the_gap": 0.035, "electronic_polarisability_Å3_per_formula_unit": 8.14, "electronic_permittivity_tensor": [[2.13, 0.01, 0.01], [0.01, 2.13, -0.01], [0.01, -0.01, 2.15]], "born_charges_e": [{"site": "Fe", "mean": 2.49, "tensor": [[2.52, 0.16, -0.12], [-0.28, 2.37, 0.07], [-0.14, 0.04, 2.57]]}, {"site": "Zr", "mean": 4.73, "tensor": [[4.73, -0.25, 0.03], [0.3, 4.71, -0.03], [0.02, -0.05, 4.76]]}, {"site": "F1", "mean": -1.21, "tensor": [[-1.37, 0.5, 0.67], [0.49, -1.03, -0.46], [0.65, -0.47, -1.24]]}, {"site": "F2", "mean": -1.2, "tensor": [[-0.69, -0.1, 0.1], [-0.12, -1.69, 0.78], [0.12, 0.79, -1.21]]}, {"site": "F3", "mean": -1.2, "tensor": [[-1.57, -0.36, -0.72], [-0.38, -0.81, -0.34], [-0.71, -0.31, -1.22]]}]}, "ground_state": {"method": "r²SCAN+U", "program": "dft", "energy_above_hull_meV_per_atom": 20, "magnetic_order": "antiferromagnetic"}, "notes_on_the_results": {"notes": ["The remaining notes are on the crystal's structure and ground state.", "The crystal's relaxation began in space group R-3 with 8 atoms in the primitive cell, and didn't keep that symmetry."]}, "run_times": {"this_property": ["HSE06 single point (16 atoms, 12 k-points, spin-polarised): 4.3 min on 16 vCPUs (AMD EPYC).", "HSE06 DFPT permittivity and Born charges with their ground state (16 atoms, 12 k-points, spin-polarised): 10 min on 16 vCPUs (AMD EPYC).", "Together these used 3.9 vCPU-hours."]}}